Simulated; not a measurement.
{"formula": "AgCl", "space_group": "Fm-3m", "property": "the elastic constants, and the bulk, shear and Young's moduli", "method": {"name": "small strains, starting from the crystal as relaxed in optB88-vdW", "program": "VASP 6.6.1", "run_in": "optB88-vdW", "as_run": ["VASP strained the relaxed crystal, in optB88-vdW."], "in_general": "The cell is strained slightly along each independent direction, its atoms are relaxed, and the elastic constants are read from the stresses, in the ground state's own method and magnetic order. The moduli are Hill's means for a dense polycrystal at 0 K. They say how a perfect crystal gives at first, and nothing of when it yields or breaks. Our DFT code, VASP or ABINIT gives the forces and stresses, and our own scripts fit the constants to them. Outside our DFT code they also relax the atoms, and they correct VASP's stress for its cutoff."}, "notes": ["VASP strained the relaxed crystal, in optB88-vdW."], "structure": {"cell": {"a": 5.566}, "sites": [["Ag", "4a", 0, 0, 0], ["Cl", "4b", 0.5, 0.5, 0.5]], "relaxed_in": "optB88-vdW", "starting_structure": "a measured one from the Crystallography Open Database"}, "values": {"bulk_modulus_in_GPa": 49, "shear_modulus_in_GPa": 8, "Young's_modulus_in_GPa": 23}, "notes_on_the_results": {"notes": ["Elastic constants in GPa (atoms relaxed under strains of about 1%): C₁₁ = 68.7, C₁₂ = 39.0, C₄₄ = 5.4.", "A polycrystal, by Hill's mean: bulk modulus 48.9 GPa, shear modulus 8.2 GPa, Young's modulus 23.4 GPa, Poisson's ratio 0.42."]}, "run_times": {"this_calculation": ["The learned potential PET-OMat, finite-difference Hessian to precondition DFT's relaxation, 2 runs (2 atoms): 1 s each on 4 vCPUs (AMD EPYC).", "VASP, optB88-vdW relaxation in a fixed cell for the elastic constants, 2 runs (2 atoms, 11×11×11 k-mesh, 1 step): 36 to 37 s each on 16 vCPUs (AMD EPYC).", "Together these used 20 vCPU-minutes."]}}